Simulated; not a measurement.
{"material": "amorphous SiO₂/largely crystalline HfO₂ with an oxide layer of 50% Ba and 50% La", "family": "dipole layers between amorphous silica and largely crystalline hafnia", "design": {"dopant": "Ba", "codopant": "La", "share": 50}, "added_cations_1e14_per_cm2": {"Ba": 3.63, "La": 3.63}, "method": "Learned potentials made this structure. NEP89 quenched the two films, and PET-MAD relaxed them, and then, with every mass set to 25 u, melted the middle of the stack at 5000 K, held it at 3200 K for 4.5 ps, cooled it to 1400 K in 9 ps and then to 100 K, and relaxed it. r²SCAN at 500 eV (PAW, Γ point, dipole correction) then relaxed it for up to 12 steps, towards 0.12 eV/Å. Atoms tagged 0 stayed where the potentials put them, and those tagged 2 moved as one body. The undoped stacks' and crystalline oxides' values were calculated beforehand in the DFT code, with the same PAW files. A threshold shift is the vacuum step of a blank, which is the same stack with a layer of HfO₂, less this stack's.", "check_against_measurements": "This method missed its check: for six elements, differences between mean shifts were 0.32 V off, where 0.25 was allowed and predicting no change gives 0.44. That supports a large change's direction, and not its size. The other quantities are unchecked. No measured shift was compared for Ba.", "limits": "There is no silicon channel, gate metal or fixed charge, and the layer was put at the interface by hand. The potentials have no explicit long-range electrostatics. PET-MAD's energies favour large dipoles more than r²SCAN's do, so it probably exaggerates differences between layers. The slab's free faces can set its gap. The melt's height is fixed by an assumed volume for each oxide, which the added thickness mostly repeats.", "note": "This is one small glass. Its step scatters from glass to glass by 0.6 to 1.2 V, depending on the layer, so only the mean of many is a prediction. A state's shares are as the DFT code divides it among the atoms, and another division would give other shares.", "zero_of_the_shifts": "The blank only adds HfO₂ to HfO₂, which should shift nothing, yet its vacuum step lies 0.26 ± 0.05 V from that of the stack with no layer, for an unknown cause. So the zero of these shifts is unsure by about that much, and those from the blank were mostly more negative than the measured ones.", "threshold_shift_of_all_cells_V": {"mean": -1.017, "standard_error": 0.071, "cells": 128, "mean_from_the_stack_with_no_layer": -0.752}, "r2SCAN": {"vacuum_step_hafnia_less_silica_eV": 0.631, "slab_gap_eV": 3.309, "highest_filled_state_shares": {"O": 0.95, "Si": 0.0, "Hf": 0.05, "La": 0.0, "Ba": 0.0}, "lowest_empty_state_shares": {"O": 0.61, "Si": 0.38, "Hf": 0.0, "La": 0.01, "Ba": 0.0}, "threshold_shift_V": -2.25, "largest_force_left_eV_per_angstrom": 0.112, "dopants": {"Ba": {"effective_coordination_number": 6.19, "oxygen_bond_angstrom": 2.73, "share_of_its_oxygens_on_Si": 0.81, "share_of_its_oxygens_on_Hf": 0.33}, "La": {"effective_coordination_number": 5.15, "oxygen_bond_angstrom": 2.424, "share_of_its_oxygens_on_Si": 0.74, "share_of_its_oxygens_on_Hf": 0.42}}, "Si_O_Si_bridges": 39, "oxygens_on_one_Si": 18, "O_O_bonds": 0}, "structure_from_the_learned_potentials": {"cell_angstrom": [10.5, 10.5, 30.0], "elements": "O O O O O O Si Si O Si Si O Si Si O O O Si O O O O O Si O Si O O O O O O Si O O Si Si Si O Si O O O O Si O O O Si O O Si Si Si O Si O O O Si O Si O O O Si O O O Si O O O Hf O Hf O O Hf O O O O O Hf Hf O O O O O O Hf O Hf O O O O Hf O O O O O O Hf Hf Hf Hf O O Hf O O O Hf Hf O O O Hf O O O Hf Hf Hf O Hf O O O Hf Hf O O Hf O O O O O Hf O O O O O O O O La La Ba Ba O Ba O La La Ba", "tags": "010010110101110000001111100001100101110110010101000011100010001111111111211221122212122212112112111122211112121122222122212122222121121112112111111111111111111111", "positions_angstrom": [[6.141, 8.973, 7.573], [0.379, 4.445, 12.989], [9.391, 1.949, 9.333], [10.166, 5.298, 6.527], [1.04, 7.811, 10.15], [6.963, 2.756, 8.685], [8.377, 3.202, 9.404], [1.834, 9.548, 16.351], [1.742, 6.793, 5.755], [4.398, 8.636, 10.749], [8.683, 5.002, 7.133], [10.068, 0.681, 13.591], [9.664, 5.504, 13.268], [7.996, 1.293, 17.518], [5.403, 3.307, 6.727], [3.148, 7.397, 7.931], [1.824, 9.548, 8.256], [3.17, 6.574, 6.527], [3.683, 3.306, 8.705], [4.172, 9.455, 9.322], [5.618, 9.251, 11.625], [7.699, 2.033, 13.228], [9.294, 6.074, 11.716], [3.308, 3.372, 10.338], [4.533, 7.041, 10.477], [0.199, 6.823, 6.277], [8.494, 9.266, 6.849], [4.538, 7.1, 5.798], [6.724, 8.22, 5.277], [3.285, 1.953, 11.056], [4.96, 3.357, 14.918], [7.877, 6.436, 6.911], [0.592, 8.653, 8.843], [2.024, 4.264, 10.834], [10.077, 9.801, 9.326], [9.042, 0.411, 9.792], [1.588, 7.951, 11.681], [5.933, 9.524, 13.323], [7.638, 0.006, 9.087], [7.98, 5.102, 11.613], [3.191, 9.49, 17.258], [3.407, 5.007, 6.778], [8.854, 4.558, 8.706], [1.884, 6.472, 12.276], [5.357, 8.448, 6.216], [8.111, 4.77, 13.239], [4.016, 9.436, 6.558], [4.963, 0.285, 13.613], [8.147, 7.855, 6.067], [7.968, 3.675, 6.447], [6.979, 1.038, 6.74], [7.304, 10.127, 7.56], [3.478, 4.043, 14.912], [5.288, 5.643, 10.218], [8.73, 0.511, 11.337], [4.506, 4.257, 7.694], [0.11, 7.644, 7.679], [5.345, 5.358, 8.607], [5.846, 8.252, 14.24], [3.329, 9.028, 8.006], [9.567, 7.525, 5.299], [6.842, 2.643, 7.075], [8.056, 3.618, 10.927], [0.405, 9.934, 17.097], [3.02, 8.827, 11.616], [8.591, 0.732, 12.962], [4.622, 4.302, 10.873], [2.053, 0.349, 15.345], [6.727, 5.834, 10.945], [1.837, 4.85, 12.357], [7.309, 2.807, 17.708], [3.445, 5.512, 15.586], [10.276, 3.607, 24.721], [3.23, 9.296, 19.392], [5.052, 8.111, 18.941], [10.274, 10.297, 23.195], [5.025, 9.179, 22.908], [6.65, 5.213, 21.045], [5.02, 6.697, 20.581], [5.024, 6.457, 22.709], [5.025, 3.927, 22.899], [6.773, 3.608, 24.718], [3.28, 2.626, 20.96], [8.524, 9.182, 22.902], [5.0, 1.463, 20.604], [6.774, 5.046, 23.189], [10.277, 6.413, 24.66], [10.272, 1.164, 24.672], [4.962, 5.357, 18.994], [1.524, 9.177, 22.904], [10.246, 5.465, 21.065], [3.269, 5.281, 21.071], [1.524, 7.705, 24.292], [3.334, 0.069, 21.094], [3.248, 4.028, 19.448], [8.525, 3.932, 22.906], [3.259, 7.788, 20.775], [8.459, 8.6, 19.07], [6.782, 0.064, 20.979], [6.624, 9.35, 19.376], [5.032, 1.206, 22.711], [8.524, 6.459, 22.706], [3.272, 8.853, 24.723], [6.94, 2.553, 20.539], [6.958, 0.045, 17.556], [9.845, 6.34, 14.575], [6.569, 4.078, 19.294], [1.524, 2.458, 24.297], [8.614, 6.757, 20.601], [5.024, 7.706, 24.295], [1.575, 0.086, 19.268], [9.081, 0.999, 18.725], [10.277, 5.044, 23.189], [3.275, 6.41, 24.664], [1.529, 6.454, 22.706], [10.273, 8.854, 24.719], [3.274, 10.291, 23.194], [10.407, 9.316, 19.148], [6.774, 6.414, 24.663], [6.775, 8.855, 24.721], [8.526, 1.212, 22.711], [1.545, 1.564, 20.601], [1.526, 3.925, 22.902], [6.768, 7.767, 20.787], [3.276, 3.604, 24.72], [3.276, 5.043, 23.189], [8.524, 7.709, 24.291], [5.026, 2.46, 24.293], [3.277, 1.162, 24.664], [8.777, 1.574, 20.709], [1.521, 1.205, 22.714], [8.157, 5.461, 18.99], [1.89, 5.446, 18.866], [6.775, 10.297, 23.196], [8.821, 5.588, 17.114], [10.16, 0.022, 20.977], [9.827, 7.205, 17.186], [8.525, 2.459, 24.298], [4.864, 0.143, 19.117], [10.348, 2.652, 20.744], [6.779, 1.165, 24.671], [1.891, 2.658, 18.784], [10.307, 7.883, 20.64], [1.469, 6.604, 20.51], [4.886, 2.842, 18.982], [1.639, 8.191, 15.53], [1.543, 8.05, 18.887], [2.452, 3.093, 15.742], [8.751, 1.472, 16.106], [0.745, 8.925, 12.616], [7.169, 5.44, 16.1], [2.947, 4.198, 13.334], [7.271, 3.325, 15.089], [0.642, 2.102, 16.842], [5.198, 7.152, 16.334], [9.378, 8.837, 15.104], [7.571, 9.971, 13.346], [5.789, 1.616, 11.438], [10.179, 4.258, 16.673], [1.872, 0.383, 13.065], [1.417, 6.176, 16.644], [4.518, 1.154, 16.589]]}, "structure_after_r2SCAN": {"cell_angstrom": [10.5, 10.5, 30.0], "elements": "O O O O O O Si Si O Si Si O Si Si O O O Si O O O O O Si O Si O O O O O O Si O O Si Si Si O Si O O O O Si O O O Si O O Si Si Si O Si O O O Si O Si O O O Si O O O Si O O O Hf O Hf O O Hf O O O O O Hf Hf O O O O O O Hf O Hf O O O O Hf O O O O O O Hf Hf Hf Hf O O Hf O O O Hf Hf O O O Hf O O O Hf Hf Hf O Hf O O O Hf Hf O O Hf O O O O O Hf O O O O O O O O La La Ba Ba O Ba O La La Ba", "tags": "010010110101110000001111100001100101110110010101000011100010001111111111211221122212122212112112111122211112121122222122212122222121121112112111111111111111111111", "positions_angstrom": [[6.141, 8.973, 7.573], [0.325, 4.346, 12.79], [9.391, 1.949, 9.333], [10.166, 5.298, 6.527], [1.039, 7.777, 10.112], [6.963, 2.756, 8.685], [8.372, 3.199, 9.405], [1.594, 9.463, 16.227], [1.742, 6.793, 5.755], [4.354, 8.617, 10.749], [8.683, 5.002, 7.133], [9.973, 0.727, 13.648], [9.677, 5.465, 13.12], [7.676, 1.242, 17.382], [5.403, 3.307, 6.727], [3.148, 7.397, 7.931], [1.824, 9.548, 8.256], [3.17, 6.574, 6.527], [3.683, 3.306, 8.705], [4.172, 9.455, 9.322], [5.58, 9.214, 11.611], [7.627, 2.09, 13.129], [9.287, 6.05, 11.581], [3.292, 3.387, 10.32], [4.47, 7.026, 10.453], [0.199, 6.823, 6.277], [8.494, 9.266, 6.849], [4.538, 7.1, 5.798], [6.724, 8.22, 5.277], [3.216, 1.973, 11.039], [4.784, 3.268, 14.832], [7.877, 6.436, 6.911], [0.592, 8.653, 8.843], [2.017, 4.33, 10.701], [10.077, 9.801, 9.326], [9.042, 0.411, 9.804], [1.53, 7.954, 11.657], [5.869, 9.512, 13.304], [7.638, 0.006, 9.087], [7.948, 5.12, 11.558], [2.924, 9.409, 17.156], [3.407, 5.007, 6.778], [8.854, 4.558, 8.706], [1.797, 6.473, 12.251], [5.357, 8.448, 6.216], [8.099, 4.813, 13.179], [4.016, 9.436, 6.558], [4.84, 0.229, 13.569], [8.147, 7.855, 6.067], [7.968, 3.675, 6.447], [6.979, 1.038, 6.74], [7.304, 10.127, 7.56], [3.323, 3.984, 14.793], [5.255, 5.644, 10.217], [8.766, 0.513, 11.347], [4.506, 4.257, 7.694], [0.11, 7.644, 7.679], [5.345, 5.358, 8.607], [5.868, 8.243, 14.224], [3.329, 9.028, 8.006], [9.567, 7.525, 5.299], [6.842, 2.643, 7.075], [7.998, 3.626, 10.902], [0.132, 9.85, 16.898], [2.972, 8.805, 11.599], [8.526, 0.782, 12.963], [4.614, 4.294, 10.865], [1.887, 0.292, 15.271], [6.69, 5.87, 10.929], [1.785, 4.848, 12.239], [6.997, 2.765, 17.566], [3.299, 5.442, 15.488], [9.897, 3.559, 24.558], [2.876, 9.242, 19.273], [4.702, 8.057, 18.821], [9.895, 10.249, 23.032], [4.646, 9.131, 22.745], [6.199, 5.133, 20.896], [4.654, 6.638, 20.428], [4.645, 6.409, 22.546], [4.646, 3.879, 22.736], [6.393, 3.56, 24.555], [2.903, 2.59, 20.778], [8.145, 9.134, 22.739], [4.636, 1.425, 20.456], [6.395, 4.998, 23.026], [9.898, 6.365, 24.497], [9.893, 1.116, 24.509], [4.595, 5.313, 18.81], [1.144, 9.129, 22.74], [9.888, 5.442, 20.888], [2.882, 5.232, 20.889], [1.144, 7.657, 24.129], [2.949, 0.039, 20.934], [2.875, 3.987, 19.268], [8.146, 3.884, 22.743], [2.902, 7.74, 20.647], [8.113, 8.537, 18.894], [6.429, 0.013, 20.834], [6.275, 9.29, 19.262], [4.653, 1.158, 22.548], [8.145, 6.411, 22.543], [2.892, 8.805, 24.56], [6.58, 2.494, 20.374], [6.629, 0.01, 17.449], [9.986, 6.334, 14.366], [6.191, 4.036, 19.162], [1.145, 2.41, 24.134], [8.287, 6.755, 20.474], [4.645, 7.658, 24.132], [1.217, 0.054, 19.09], [8.791, 0.967, 18.556], [9.897, 4.996, 23.026], [2.896, 6.362, 24.501], [1.15, 6.406, 22.543], [9.894, 8.806, 24.556], [2.895, 10.243, 23.031], [10.069, 9.27, 18.993], [6.394, 6.366, 24.5], [6.396, 8.807, 24.558], [8.146, 1.164, 22.548], [1.175, 1.521, 20.437], [1.147, 3.877, 22.739], [6.414, 7.713, 20.651], [2.896, 3.556, 24.556], [2.896, 4.995, 23.026], [8.144, 7.661, 24.128], [4.647, 2.412, 24.13], [2.898, 1.114, 24.501], [8.425, 1.533, 20.559], [1.141, 1.157, 22.551], [7.801, 5.397, 18.934], [1.527, 5.409, 18.662], [6.396, 10.249, 23.033], [8.547, 5.506, 17.113], [9.799, -0.013, 20.815], [9.596, 7.085, 17.048], [8.146, 2.411, 24.135], [4.53, 0.087, 18.997], [9.984, 2.618, 20.597], [6.4, 1.117, 24.508], [1.523, 2.611, 18.583], [9.965, 7.87, 20.499], [1.116, 6.558, 20.338], [4.526, 2.79, 18.822], [1.455, 8.119, 15.382], [1.204, 8.026, 18.765], [2.187, 3.073, 15.514], [8.416, 1.409, 15.955], [0.65, 8.958, 12.514], [6.977, 5.496, 15.995], [2.902, 4.2, 13.191], [7.114, 3.344, 15.025], [0.334, 1.994, 16.644], [4.936, 7.16, 16.265], [9.14, 8.689, 14.984], [7.472, 10.038, 13.28], [5.713, 1.569, 11.444], [9.769, 4.138, 16.441], [1.773, 0.404, 13.034], [1.15, 6.03, 16.362], [4.256, 1.136, 16.544]]}, "run_times": ["melt and quench of 2 cells with the learned potential PET-MAD, 64 runs (162 atoms): 1,986 to 5,332 s each on 4 vCPUs (AMD EPYC, Intel Xeon).", "r²SCAN relaxation, 128 runs (162 atoms): 138 to 1,000 s each on 16 vCPUs (AMD EPYC, Intel Xeon).", "HSE06 single point, 4 runs (162 atoms): 457 to 751 s each on 16 vCPUs (AMD EPYC)."]}